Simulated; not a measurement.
{"formula": "Pd3BiAs", "space_group": "Immm", "property": "electric field gradients and quadrupole couplings", "method": {"name": "r²SCAN", "program": "dft", "known_error": "In our tests on 74 crystals, 83 quadrupole couplings of various elements lay typically 10% from the measured ones, and within 25% four times in five, though small ones can be far off."}, "notes": ["The gradients are for atoms at rest. Vzz is the tensor's principal value of largest size. A coupling is the size of eQVzz/h, for the isotope's tabulated quadrupole moment Q (Stone, IAEA, INDC(NDS)-0833, 2021, and for Bi arXiv:2503.19488). A site's number counts its element's sites in the structure's order. The gradients are calculated with harder PAW data than usual, which can change the gradients at elements other than Bi by about a tenth.", "Spin–orbit coupling is left out, which can move the gradients at and beside Bi. In our tests it moved some heavy elements' by next to nothing, and Bi's in Bi₂Se₃ by over half."], "caution": "Some of these results are doubtful; see the notes after them.", "values": {"sites": {"Pd1": {"Vzz_1e21_V_per_m2": null}, "Pd2": {"Vzz_1e21_V_per_m2": null}, "Bi": {"Vzz_1e21_V_per_m2": 23.0, "asymmetry": 0.21, "Vzz_axis": "along a", "isotope": "209Bi", "quadrupole_coupling_size_MHz": 235, "highest_NQR_line_MHz": 39.0}, "As": {"Vzz_1e21_V_per_m2": 0.99, "asymmetry": 0.53, "isotope": "75As", "quadrupole_coupling_size_MHz": 7.44, "highest_NQR_line_MHz": 3.89}}}, "structure": {"cell": {"a": 3.674, "b": 7.326, "c": 13.906}, "sites": [["Pd", "4i", 0, 0, 0.1329], ["Pd", "8l", 0, 0.1996, 0.3325], ["Bi", "4g", 0, 0.2803, 0], ["As", "4j", 0.5, 0, 0.2612]], "relaxed_in": "r²SCAN", "starting_structure": "a calculated one from the Alexandria database"}, "ground_state": {"method": "r²SCAN", "program": "dft", "energy_above_hull_meV_per_atom": 50, "magnetic_order": "none"}, "notes_on_the_results": {"notes": ["In 10²¹ V/m², Vzz comes out as +2.99 (asymmetry 0.09) at Pd1 and −2.23 (asymmetry 0.94) at Pd2. That isn't given as a value, since it's what is left of large parts that cancel, on which our codes have disagreed.", "By Löwdin's projections, Bi's p orbital along the axis of Vzz holds 1.00 electrons, and the two across it 1.06 each on average. These counts move charge from anions to cations, so they compare only between sites with like neighbours, and to about 0.03 electron. In our tests an imbalance of under 0.2 electron followed the gradient poorly.", "At As, a coarser mesh of k-points may change the gradient by up to a quarter, or by 0.04 × 10²¹ V/m² where it is small.", "Where the asymmetry is near 1, Vzz's sign and axis say little."]}, "run_times": {"this_property": ["r²SCAN single point with electric field gradients, 2 runs (10 atoms, 800 eV cutoff): 37 s (1,080 k-points) and 82 s (2,160 k-points) on 16 vCPUs (AMD EPYC).", "r²SCAN single point (10 atoms, 540 k-points): 47 s on 4 vCPUs (AMD EPYC).", "Together these used 35 vCPU-minutes."]}}